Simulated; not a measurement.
{"formula": "LaRh2GaSi", "space_group": "I4mm", "property": "plasma frequency and Fermi velocity", "method": {"name": "r²SCAN", "program": "The DFT code and BoltzTraP2 26.3.1", "known_error": "In our tests on 28 metals, its plasma frequencies missed the measured ones by 13% in the median and were mostly too high, most of all in the magnets Fe and FeSn, at 1.7 and 2.6 times the measured."}, "notes": ["BoltzTraP2 interpolated the bands from 210 irreducible k-points. The sums over the Fermi surface are at 300 K, without spin–orbit coupling. The plasma frequency is Drude's, unscreened. All electrons are taken to have one mean free path λ, which isn't calculated. Correlations that make electrons heavier are left out."], "caution": "The crystal's structure or ground state is in some doubt; see the notes after the results.", "values": {"plasma_frequency_eV": 4.4, "rms_fermi_velocity_1e5_m_per_s": 5.01, "resistivity_times_mean_free_path_1e-16_ohm_m2": 14.8, "lowest_plasma_frequency_eV": 3.43, "highest_plasma_frequency_eV": 5.88, "resistivity_times_mean_free_path_along_best_axis_1e-16_ohm_m2": 8.86, "resistivity_times_mean_free_path_along_worst_axis_1e-16_ohm_m2": 22.3}, "structure": {"cell": {"a": 4.197, "c": 10.369}, "sites": [["La", "2a", 0, 0, 0], ["Rh", "4b", 0, 0.5, 0.2416], ["Ga", "2a", 0, 0, 0.3718], ["Si", "2a", 0, 0, 0.6354]], "relaxed_in": "r²SCAN", "starting_structure": "a calculated one from the Open Quantum Materials Database"}, "ground_state": {"method": "r²SCAN", "program": "dft", "energy_above_hull_meV_per_atom": 0, "magnetic_order": "none"}, "notes_on_the_results": {"notes": ["The plasma frequency is 3.43 eV in the ab plane and 5.88 along c, with a root mean square of 4.40. On their own k-mesh, these sums have 0.54 states per eV and atom at the Fermi level.", "The resistivity times λ is 22.3 × 10⁻¹⁶ Ω m² in the ab plane and 8.86 along c, with a harmonic mean of 14.8.", "The remaining notes are on the crystal's structure and ground state.", "Learned potentials relaxed some other structures of this formula and put them higher, and DFT didn't calculate them, so one may still be lower."]}, "run_times": {"this_property": ["r²SCAN single point with band energies, 3 runs (5 atoms, 512 k-points): from 25 s (bands at 89 k-points) to 33 s (bands at 210 k-points) on 4 vCPUs (Intel Xeon), summing to 88 s.", "BoltzTraP2, band interpolation and Boltzmann transport, 2 runs (5 atoms, 5 bands): 6 s (89 irreducible k-points) and 9 s (210 irreducible k-points) on 4 vCPUs (AMD EPYC).", "Together these used 6.9 vCPU-minutes."]}}